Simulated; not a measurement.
{"formula": "SmRhSn", "space_group": "P-62m", "property": "Bader charges", "method": {"name": "r²SCAN, with Bader's analysis of the density", "program": "our DFT code", "known_error": "In our tests on ten compounds of lanthanides with 4f in the core, our DFT code's charge on the lanthanide was 0.03 to 0.08 e higher than VASP's, and no other element's differed by more."}, "notes": ["Sites are numbered by element in the order of the structure's list, and are given only where an element's atoms differ by 0.05 e or more.", "A Bader charge is not an oxidation state: in a salt it's usually smaller, and in an alloy it also counts how the atoms share the space.", "Our own script averages the atoms' charges, and gives any maximum of the density on a bond between two like atoms of a non-metal or metalloid to those atoms.", "Electrons between the atoms, as in an electride, count as an atom's unless the density has a maximum there.", "The values leave out spin–orbit coupling.", "The remaining notes are on the crystal's structure and ground state.", "Sm is calculated as trivalent, with its 4f electrons held in the core, so their moment and levels are left out. Its PAW file is pslibrary's, regenerated with an added f projector that was set by agreement with VASP.", "The ground state's values with spin–orbit coupling are our DFT code's without it, plus the changes that VASP finds in r²SCAN, since our DFT code can't add it with our PAW files that hold 4f electrons in the core."], "caution": "The crystal's structure or ground state is in some doubt; see the notes after the results.", "values": {"mean_charges_e": {"Sm": 1.49, "Rh": -1.3, "Sn": -0.19}, "charges_of_unlike_sites_e": {"Rh1": -1.13, "Rh2": -1.38}, "mean_basin_volumes_Å3": {"Sm": 18.3, "Rh": 23.3, "Sn": 23.4}}, "structure": {"cell": {"a": 7.551, "c": 3.948}, "sites": [["Sm", "3f", 0.4101, 0, 0], ["Rh", "1a", 0, 0, 0], ["Rh", "2d", "1/3", "2/3", 0.5], ["Sn", "3g", 0.7438, 0, 0.5]], "relaxed_in": "r²SCAN", "starting_structure": "a calculated one from the Materials Project"}, "ground_state": {"method": "r²SCAN", "program": "our DFT code", "energy_above_hull_meV_per_atom": 0, "magnetic_order_without_4f_moments": "none"}, "notes_on_the_results": {"notes": ["The remaining notes are on the crystal's structure and ground state.", "Learned potentials relaxed some other structures of this formula and put them higher, and DFT didn't calculate them, so one may still be lower."]}, "run_times": {"this_property": ["Our DFT code, r²SCAN single point with Bader charges (9 atoms, 637 k-points): 36 s on 4 vCPUs (AMD EPYC)."]}}